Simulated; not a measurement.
{"formula": "BaCaLa2Ru", "space_group": "P4/mmm", "property": "electric field gradients and quadrupole couplings", "method": {"name": "r²SCAN", "program": "dft", "known_error": "In our tests on 74 crystals, 83 quadrupole couplings of various elements lay typically 10% from the measured ones, and within 25% four times in five, though small ones can be far off."}, "notes": ["The gradients are for atoms at rest. Vzz is the tensor's principal value of largest size. A coupling is the size of eQVzz/h, for the isotope's tabulated quadrupole moment Q (Stone, IAEA, INDC(NDS)-0833, 2021)."], "caution": "Some of these results are doubtful; see the notes after them.", "structure": {"cell": {"a": 5.51, "c": 6.152}, "sites": [["Ba", "1a", 0, 0, 0], ["Ca", "1c", 0.5, 0.5, 0], ["La", "2e", 0, 0.5, 0.5], ["Ru", "1d", 0.5, 0.5, 0.5]], "relaxed_in": "r²SCAN", "starting_structure": "a calculated one from the Alexandria database"}, "values": {"sites": {"Ba": {"Vzz_1e21_V_per_m2": 1.91, "asymmetry": 0.0, "isotope": "137Ba", "quadrupole_coupling_size_MHz": 10.9, "highest_NQR_line_MHz": 5.45}, "Ca": {"Vzz_1e21_V_per_m2": -6.14, "asymmetry": 0.0, "isotope": "43Ca", "quadrupole_coupling_size_MHz": 6.06, "highest_NQR_line_MHz": 1.3}, "La": {"Vzz_1e21_V_per_m2": 6.78, "asymmetry": 0.95, "Vzz_axis": "at right angles to c (towards a neighbouring Ru)", "isotope": "139La", "quadrupole_coupling_size_MHz": 33.8, "highest_NQR_line_MHz": 6.54}, "Ru": {"Vzz_1e21_V_per_m2": -12.4, "asymmetry": 0.0, "isotope": "101Ru", "quadrupole_coupling_size_MHz": 138, "highest_NQR_line_MHz": 41.5}}}, "ground_state": {"method": "r²SCAN", "program": "dft", "energy_above_hull_meV_per_atom": 60, "magnetic_order": "none"}, "notes_on_the_results": {"notes": ["At Ba, Ca and Ru, a coarser mesh of k-points may change the gradient by up to a quarter, or by 0.04 × 10²¹ V/m² where it is small.", "Where the asymmetry is near 1, Vzz's sign and axis say little."]}, "run_times": {"this_property": ["r²SCAN single point with electric field gradients, 2 runs (5 atoms): 17 s (1,008 k-points) and 25 s (2,178 k-points) on 4 vCPUs (AMD EPYC)."]}}